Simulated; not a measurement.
{"formula": "Ti4Rh2Zn3", "space_group": "C2/m", "property": "Bader charges", "method": {"name": "r²SCAN, with Bader's analysis of the density", "program": "our DFT code", "known_error": "In our tests on over 100 crystals, our DFT code's and VASP's mean charges of an element differed by 0.01 e in the median, and by about 0.3 e at most, in perchlorates, where our DFT code's match a calculation with all the electrons."}, "notes": ["Sites are numbered by element in the order of the structure's list, and are given only where an element's atoms differ by 0.05 e or more.", "A Bader charge is not an oxidation state: in a salt it's usually smaller, and in an alloy it also counts how the atoms share the space.", "Our own script averages the atoms' charges, and gives any maximum of the density on a bond between two like atoms of a non-metal or metalloid to those atoms.", "Electrons between the atoms, as in an electride, count as an atom's unless the density has a maximum there."], "caution": "The crystal's structure or ground state is in some doubt; see the notes after the results.", "values": {"mean_charges_e": {"Ti": 1.15, "Rh": -1.6, "Zn": -0.47}, "charges_of_unlike_sites_e": {"Zn1": -0.4, "Zn2": -0.51}, "mean_basin_volumes_Å3": {"Ti": 11.2, "Rh": 21.3, "Zn": 15.9}}, "structure": {"cell": {"a": 13.088, "b": 4.358, "c": 5.129, "beta": 112.33}, "sites": [["Ti", "4i", 0.2247, 0, 0.1516], ["Ti", "4i", 0.4457, 0, 0.2179], ["Rh", "4i", 0.3467, 0, 0.7017], ["Zn", "2a", 0, 0, 0], ["Zn", "4i", 0.1181, 0, 0.5674]], "relaxed_in": "r²SCAN", "starting_structure": "a calculated one from the Alexandria database"}, "ground_state": {"method": "r²SCAN", "program": "our DFT code", "energy_above_hull_meV_per_atom": 116, "magnetic_order": "antiferromagnetic"}, "notes_on_the_results": {"notes": ["The remaining notes are on the crystal's structure and ground state.", "DFT often gives a metal weak moments that the real one lacks, so this one's may not be real."]}, "run_times": {"this_property": ["Our DFT code, r²SCAN single point with Bader charges (18 atoms, 384 k-points, spin-polarised): 1.8 min on 16 vCPUs (AMD EPYC)."]}}